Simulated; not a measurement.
{"series": "Core levels after adsorption of trimethylsilyl compounds, Me3SiX, on amorphous SiO₂ with 4.1 OH per nm²", "what_changes": "the group X", "about": "These values are gathered from the members' own records, and the series may have further members that aren't given here. A pair of members is compared in the methods that have both. The methods disagree on it if two put it in opposite orders, each by more than any stated margin, and it's otherwise too close to tell if one is within that margin. Signs are counted likewise. A percentage is null where the mean size is within the margin. Agreement between methods doesn't show that they're right.", "quantities": [{"quantity": "Si 2p3/2 binding energy from the clean face's vacuum level, in eV", "methods_and_checks": ["Plane-wave PAW DFT in VASP 6.6.1, as the difference of total energies with and without a core hole, corrected on a surface for the hole's periodic images. Each functional takes the same structure, which r²SCAN+rVV10 in our DFT code relaxed, mostly from a learned potential's proposal. Each element's binding energies are tied to one measured line, so the functionals' agreement on their size shows little, and it's their changes between members that test them. The runs have a frozen core, and on our test molecules r²SCAN's 2p shifts of Al, Si, P and S were on average 6 to 7% larger than all-electron PySCF's, by up to 0.6 eV, and some metals' were off by as large a share or more. A small shift whose initial- and final-state parts nearly cancel can be off by a larger one. A member with unlike atoms of an element gives the sort that its note names. Unless the quantity names an element, that atom can be of another element from one member to the next, as the one that binds comes first. Outside metals each face has its own zero, its vacuum level, so a change of binding energy between faces includes that of their potentials, and spectra wouldn't show it as it stands. Members can differ in their site and coverage, and their own records have the known errors."], "members": [{"member": "SiMe3F", "note": "2p3/2 of Si in SiMe3F (which has no bond to the surface), bonded to F and 3 C; its sort is unchecked against measurements", "r²SCAN": 106.59, "HSE06": 106.62, "PBEsol": 106.5}, {"member": "SiMe3Cl", "note": "2p3/2 of Si in SiMe3Cl (which has no bond to the surface), bonded to 3 C and Cl; its sort is unchecked against measurements", "r²SCAN": 106.77, "HSE06": 106.81, "PBEsol": 106.7}, {"member": "SiMe3(OH)", "note": "2p3/2 of Si in SiMe3(OH) (which has no bond to the surface), bonded to O and 3 C; its sort is unchecked against measurements", "r²SCAN": 106.19, "HSE06": 106.21, "PBEsol": 106.12}, {"member": "SiMe3(OMe)", "note": "2p3/2 of Si in SiMe3(OMe) (which has no bond to the surface), bonded to O and 3 C; its sort is unchecked against measurements", "r²SCAN": 106.12, "HSE06": 106.13, "PBEsol": 106.05}, {"member": "SiMe3(OEt)", "note": "2p3/2 of Si in SiMe3(OEt) (which has no bond to the surface), bonded to O and 3 C; its sort is unchecked against measurements", "r²SCAN": 106.11, "HSE06": 106.13, "PBEsol": 106.04}, {"member": "SiMe3(NMe2)", "note": "2p3/2 of Si in SiMe3(NMe2) (which has no bond to the surface), bonded to N and 3 C; its sort is unchecked against measurements", "r²SCAN": 105.99, "HSE06": 106.01, "PBEsol": 105.94}, {"member": "SiMe3(NEt2)", "note": "2p3/2 of Si in SiMe3(NEt2) (which has no bond to the surface), bonded to N and 3 C; its sort is unchecked against measurements", "r²SCAN": 106.06, "HSE06": 106.09, "PBEsol": 106.02}, {"member": "SiMe3(NC4H8)", "note": "2p3/2 of Si in SiMe3(NC4H8) (which has no bond to the surface), bonded to N and 3 C; its sort is unchecked against measurements", "r²SCAN": 106.37, "HSE06": 106.4, "PBEsol": 106.34}, {"member": "SiMe3(NHSiMe3)", "note": "2p3/2 of Si in SiMe3(NHSiMe3) (which has no bond to the surface), bonded to N and 3 C; its sort is unchecked against measurements", "r²SCAN": 105.78, "HSE06": 105.79, "PBEsol": 105.72}], "agreement": {"margin": 0.1, "all methods": {"on_each_member's_sign": {"agree": 9, "disagree": 0}, "on_each_pair's_order": {"agree": 28, "disagree": 0, "too_close_to_tell": 8}}, "HSE06 against r²SCAN": {"on_each_member's_sign": {"agree": 9, "disagree": 0}, "on_each_pair's_order": {"agree": 30, "disagree": 0, "too_close_to_tell": 6}, "mean_difference": 0.0233, "mean_absolute_difference_as_percent_of_the_mean_size": 0.0, "mean_absolute_difference_in_changes_between_members_as_percent_of_their_mean_size": 3.3}, "PBEsol against r²SCAN": {"on_each_member's_sign": {"agree": 9, "disagree": 0}, "on_each_pair's_order": {"agree": 28, "disagree": 0, "too_close_to_tell": 8}, "mean_difference": -0.0611, "mean_absolute_difference_as_percent_of_the_mean_size": 0.1, "mean_absolute_difference_in_changes_between_members_as_percent_of_their_mean_size": 5.9}}}, {"quantity": "shift of the named atom's line from the free molecule's, in eV", "methods_and_checks": ["Plane-wave PAW DFT in VASP 6.6.1, as the difference of total energies with and without a core hole, corrected on a surface for the hole's periodic images. Each functional takes the same structure, which r²SCAN+rVV10 in our DFT code relaxed, mostly from a learned potential's proposal. Each element's binding energies are tied to one measured line, so the functionals' agreement on their size shows little, and it's their changes between members that test them. The runs have a frozen core, and on our test molecules r²SCAN's 2p shifts of Al, Si, P and S were on average 6 to 7% larger than all-electron PySCF's, by up to 0.6 eV, and some metals' were off by as large a share or more. A small shift whose initial- and final-state parts nearly cancel can be off by a larger one. A member with unlike atoms of an element gives the sort that its note names. Unless the quantity names an element, that atom can be of another element from one member to the next, as the one that binds comes first. Outside metals each face has its own zero, its vacuum level, so a change of binding energy between faces includes that of their potentials, and spectra wouldn't show it as it stands. Members can differ in their site and coverage, and their own records have the known errors."], "members": [{"member": "SiMe3F", "note": "2p3/2 of Si in SiMe3F (which has no bond to the surface), bonded to F and 3 C; counted from free SiMe3F's Si bonded to F and 3 C; its sort is unchecked against measurements", "r²SCAN": -0.46, "HSE06": -0.47, "PBEsol": -0.52}, {"member": "SiMe3Cl", "note": "2p3/2 of Si in SiMe3Cl (which has no bond to the surface), bonded to 3 C and Cl; counted from free SiMe3Cl's Si bonded to 3 C and Cl; its sort is unchecked against measurements", "r²SCAN": -0.14, "HSE06": -0.14, "PBEsol": -0.2}, {"member": "SiMe3(OH)", "note": "2p3/2 of Si in SiMe3(OH) (which has no bond to the surface), bonded to O and 3 C; counted from free SiMe3(OH)'s Si bonded to O and 3 C; its sort is unchecked against measurements", "r²SCAN": -0.28, "HSE06": -0.29, "PBEsol": -0.34}, {"member": "SiMe3(OMe)", "note": "2p3/2 of Si in SiMe3(OMe) (which has no bond to the surface), bonded to O and 3 C; counted from free SiMe3(OMe)'s Si bonded to O and 3 C; its sort is unchecked against measurements", "r²SCAN": -0.2, "HSE06": -0.21, "PBEsol": -0.25}, {"member": "SiMe3(OEt)", "note": "2p3/2 of Si in SiMe3(OEt) (which has no bond to the surface), bonded to O and 3 C; counted from free SiMe3(OEt)'s Si bonded to O and 3 C; its sort is unchecked against measurements", "r²SCAN": -0.13, "HSE06": -0.14, "PBEsol": -0.19}, {"member": "SiMe3(NMe2)", "note": "2p3/2 of Si in SiMe3(NMe2) (which has no bond to the surface), bonded to N and 3 C; counted from free SiMe3(NMe2)'s Si bonded to N and 3 C; its sort is unchecked against measurements", "r²SCAN": 0.13, "HSE06": 0.13, "PBEsol": 0.09}, {"member": "SiMe3(NEt2)", "note": "2p3/2 of Si in SiMe3(NEt2) (which has no bond to the surface), bonded to N and 3 C; counted from free SiMe3(NEt2)'s Si bonded to N and 3 C; its sort is unchecked against measurements", "r²SCAN": 0.31, "HSE06": 0.3, "PBEsol": 0.26}, {"member": "SiMe3(NC4H8)", "note": "2p3/2 of Si in SiMe3(NC4H8) (which has no bond to the surface), bonded to N and 3 C; counted from free SiMe3(NC4H8)'s Si bonded to N and 3 C; its sort is unchecked against measurements", "r²SCAN": 0.67, "HSE06": 0.68, "PBEsol": 0.64}, {"member": "SiMe3(NHSiMe3)", "note": "2p3/2 of Si in SiMe3(NHSiMe3) (which has no bond to the surface), bonded to N and 3 C; counted from free SiMe3(NHSiMe3)'s Si bonded to N and 3 C; its sort is unchecked against measurements", "r²SCAN": -0.11, "HSE06": -0.12, "PBEsol": -0.16}], "agreement": {"margin": 0.1, "all methods": {"on_each_member's_sign": {"agree": 8, "disagree": 0, "too_close_to_tell": 1}, "on_each_pair's_order": {"agree": 29, "disagree": 0, "too_close_to_tell": 7}}, "HSE06 against r²SCAN": {"on_each_member's_sign": {"agree": 9, "disagree": 0}, "on_each_pair's_order": {"agree": 29, "disagree": 0, "too_close_to_tell": 7}, "mean_difference": -0.00556, "mean_absolute_difference_as_percent_of_the_mean_size": 2.9, "mean_absolute_difference_in_changes_between_members_as_percent_of_their_mean_size": 1.9}, "PBEsol against r²SCAN": {"on_each_member's_sign": {"agree": 8, "disagree": 0, "too_close_to_tell": 1}, "on_each_pair's_order": {"agree": 29, "disagree": 0, "too_close_to_tell": 7}, "mean_difference": -0.0511, "mean_absolute_difference_as_percent_of_the_mean_size": 18.9, "mean_absolute_difference_in_changes_between_members_as_percent_of_their_mean_size": 3.0}}}, {"quantity": "C 1s binding energy from the clean face's vacuum level, in eV", "methods_and_checks": ["Plane-wave PAW DFT in VASP 6.6.1, as the difference of total energies with and without a core hole, corrected on a surface for the hole's periodic images. Each functional takes the same structure, which r²SCAN+rVV10 in our DFT code relaxed, mostly from a learned potential's proposal. Each element's binding energies are tied to one measured line, so the functionals' agreement on their size shows little, and it's their changes between members that test them. The runs have a frozen core, and on our test molecules r²SCAN's 2p shifts of Al, Si, P and S were on average 6 to 7% larger than all-electron PySCF's, by up to 0.6 eV, and some metals' were off by as large a share or more. A small shift whose initial- and final-state parts nearly cancel can be off by a larger one. A member with unlike atoms of an element gives the sort that its note names. Unless the quantity names an element, that atom can be of another element from one member to the next, as the one that binds comes first. Outside metals each face has its own zero, its vacuum level, so a change of binding energy between faces includes that of their potentials, and spectra wouldn't show it as it stands. Members can differ in their site and coverage, and their own records have the known errors."], "members": [{"member": "SiMe3F", "note": "1s of C in SiMe3F (which has no bond to the surface), bonded to 3 H and Si; its sort is unchecked against measurements", "r²SCAN": 289.33, "HSE06": 289.35, "PBEsol": 289.32}, {"member": "SiMe3Cl", "note": "1s of C in SiMe3Cl (which has no bond to the surface), bonded to 3 H and Si; its sort is unchecked against measurements", "r²SCAN": 289.49, "HSE06": 289.51, "PBEsol": 289.48}, {"member": "SiMe3(OH)", "note": "1s of C in SiMe3(OH) (which has no bond to the surface), bonded to 3 H and Si; its sort is unchecked against measurements", "r²SCAN": 289.42, "HSE06": 289.45, "PBEsol": 289.43}, {"member": "SiMe3(OMe)", "note": "1s of C in SiMe3(OMe) (which has no bond to the surface), bonded to 3 H and Si; its sort is unchecked against measurements", "r²SCAN": 289.41, "HSE06": 289.43, "PBEsol": 289.43}, {"member": "SiMe3(OEt)", "note": "1s of C in SiMe3(OEt) (which has no bond to the surface), bonded to 3 H and Si; its sort is unchecked against measurements", "r²SCAN": 289.46, "HSE06": 289.47, "PBEsol": 289.47}, {"member": "SiMe3(NMe2)", "note": "1s of C in SiMe3(NMe2) (which has no bond to the surface), bonded to 3 H and Si; its sort is unchecked against measurements", "r²SCAN": 289.43, "HSE06": 289.45, "PBEsol": 289.44}, {"member": "SiMe3(NEt2)", "note": "1s of C in SiMe3(NEt2) (which has no bond to the surface), bonded to 3 H and Si; its sort is unchecked against measurements", "r²SCAN": 289.57, "HSE06": 289.59, "PBEsol": 289.57}, {"member": "SiMe3(NC4H8)", "note": "1s of C in SiMe3(NC4H8) (which has no bond to the surface), bonded to 2 H, N and C; its sort is unchecked against measurements", "r²SCAN": 291.07, "HSE06": 291.12, "PBEsol": 291.05}, {"member": "SiMe3(NHSiMe3)", "note": "1s of C in SiMe3(NHSiMe3) (which has no bond to the surface), bonded to 3 H and Si; its sort is unchecked against measurements", "r²SCAN": 289.25, "HSE06": 289.26, "PBEsol": 289.24}], "agreement": {"margin": 0.1, "all methods": {"on_each_member's_sign": {"agree": 9, "disagree": 0}, "on_each_pair's_order": {"agree": 20, "disagree": 0, "too_close_to_tell": 16}}, "HSE06 against r²SCAN": {"on_each_member's_sign": {"agree": 9, "disagree": 0}, "on_each_pair's_order": {"agree": 21, "disagree": 0, "too_close_to_tell": 15}, "mean_difference": 0.0222, "mean_absolute_difference_as_percent_of_the_mean_size": 0.0, "mean_absolute_difference_in_changes_between_members_as_percent_of_their_mean_size": 2.7}, "PBEsol against r²SCAN": {"on_each_member's_sign": {"agree": 9, "disagree": 0}, "on_each_pair's_order": {"agree": 20, "disagree": 0, "too_close_to_tell": 16}, "mean_difference": 0.0, "mean_absolute_difference_as_percent_of_the_mean_size": 0.0, "mean_absolute_difference_in_changes_between_members_as_percent_of_their_mean_size": 3.4}}}, {"quantity": "O 1s binding energy from the clean face's vacuum level, in eV", "methods_and_checks": ["Plane-wave PAW DFT in VASP 6.6.1, as the difference of total energies with and without a core hole, corrected on a surface for the hole's periodic images. Each functional takes the same structure, which r²SCAN+rVV10 in our DFT code relaxed, mostly from a learned potential's proposal. Each element's binding energies are tied to one measured line, so the functionals' agreement on their size shows little, and it's their changes between members that test them. The runs have a frozen core, and on our test molecules r²SCAN's 2p shifts of Al, Si, P and S were on average 6 to 7% larger than all-electron PySCF's, by up to 0.6 eV, and some metals' were off by as large a share or more. A small shift whose initial- and final-state parts nearly cancel can be off by a larger one. A member with unlike atoms of an element gives the sort that its note names. Unless the quantity names an element, that atom can be of another element from one member to the next, as the one that binds comes first. Outside metals each face has its own zero, its vacuum level, so a change of binding energy between faces includes that of their potentials, and spectra wouldn't show it as it stands. Members can differ in their site and coverage, and their own records have the known errors."], "members": [{"member": "SiMe3(OH)", "note": "1s of O in SiMe3(OH) (which has no bond to the surface), bonded to H and Si; its sort is unchecked against measurements", "r²SCAN": 537.8, "HSE06": 537.75, "PBEsol": 537.76}, {"member": "SiMe3(OMe)", "note": "1s of O in SiMe3(OMe) (which has no bond to the surface), bonded to C and Si; its sort is unchecked against measurements", "r²SCAN": 537.7, "HSE06": 537.65, "PBEsol": 537.74}, {"member": "SiMe3(OEt)", "note": "1s of O in SiMe3(OEt) (which has no bond to the surface), bonded to C and Si; its sort is unchecked against measurements", "r²SCAN": 537.58, "HSE06": 537.53, "PBEsol": 537.63}], "agreement": {"margin": 0.1, "all methods": {"on_each_member's_sign": {"agree": 3, "disagree": 0}, "on_each_pair's_order": {"agree": 2, "disagree": 0, "too_close_to_tell": 1}}, "HSE06 against r²SCAN": {"on_each_member's_sign": {"agree": 3, "disagree": 0}, "on_each_pair's_order": {"agree": 2, "disagree": 0, "too_close_to_tell": 1}, "mean_difference": -0.05, "mean_absolute_difference_as_percent_of_the_mean_size": 0.0, "mean_absolute_difference_in_changes_between_members_as_percent_of_their_mean_size": 0.0}, "PBEsol against r²SCAN": {"on_each_member's_sign": {"agree": 3, "disagree": 0}, "on_each_pair's_order": {"agree": 2, "disagree": 0, "too_close_to_tell": 1}, "mean_difference": 0.0167, "mean_absolute_difference_as_percent_of_the_mean_size": 0.0, "mean_absolute_difference_in_changes_between_members_as_percent_of_their_mean_size": 40.9}}}, {"quantity": "N 1s binding energy from the clean face's vacuum level, in eV", "methods_and_checks": ["Plane-wave PAW DFT in VASP 6.6.1, as the difference of total energies with and without a core hole, corrected on a surface for the hole's periodic images. Each functional takes the same structure, which r²SCAN+rVV10 in our DFT code relaxed, mostly from a learned potential's proposal. Each element's binding energies are tied to one measured line, so the functionals' agreement on their size shows little, and it's their changes between members that test them. The runs have a frozen core, and on our test molecules r²SCAN's 2p shifts of Al, Si, P and S were on average 6 to 7% larger than all-electron PySCF's, by up to 0.6 eV, and some metals' were off by as large a share or more. A small shift whose initial- and final-state parts nearly cancel can be off by a larger one. A member with unlike atoms of an element gives the sort that its note names. Unless the quantity names an element, that atom can be of another element from one member to the next, as the one that binds comes first. Outside metals each face has its own zero, its vacuum level, so a change of binding energy between faces includes that of their potentials, and spectra wouldn't show it as it stands. Members can differ in their site and coverage, and their own records have the known errors."], "members": [{"member": "SiMe3(NMe2)", "note": "1s of N in SiMe3(NMe2) (which has no bond to the surface), bonded to 2 C and Si; its sort is unchecked against measurements", "r²SCAN": 404.5, "HSE06": 404.55, "PBEsol": 404.62}, {"member": "SiMe3(NEt2)", "note": "1s of N in SiMe3(NEt2) (which has no bond to the surface), bonded to 2 C and Si; its sort is unchecked against measurements", "r²SCAN": 404.31, "HSE06": 404.34, "PBEsol": 404.44}, {"member": "SiMe3(NC4H8)", "note": "1s of N in SiMe3(NC4H8) (which has no bond to the surface), bonded to 2 C and Si; its sort is unchecked against measurements", "r²SCAN": 404.23, "HSE06": 404.3, "PBEsol": 404.37}, {"member": "SiMe3(NHSiMe3)", "note": "1s of N in SiMe3(NHSiMe3) (which has no bond to the surface), bonded to H and 2 Si; its sort is unchecked against measurements", "r²SCAN": 403.47, "HSE06": 403.47, "PBEsol": 403.52}], "agreement": {"margin": 0.1, "all methods": {"on_each_member's_sign": {"agree": 4, "disagree": 0}, "on_each_pair's_order": {"agree": 5, "disagree": 0, "too_close_to_tell": 1}}, "HSE06 against r²SCAN": {"on_each_member's_sign": {"agree": 4, "disagree": 0}, "on_each_pair's_order": {"agree": 5, "disagree": 0, "too_close_to_tell": 1}, "mean_difference": 0.0375, "mean_absolute_difference_as_percent_of_the_mean_size": 0.0, "mean_absolute_difference_in_changes_between_members_as_percent_of_their_mean_size": 7.3}, "PBEsol against r²SCAN": {"on_each_member's_sign": {"agree": 4, "disagree": 0}, "on_each_pair's_order": {"agree": 5, "disagree": 0, "too_close_to_tell": 1}, "mean_difference": 0.11, "mean_absolute_difference_as_percent_of_the_mean_size": 0.0, "mean_absolute_difference_in_changes_between_members_as_percent_of_their_mean_size": 8.8}}}]}